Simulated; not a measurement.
{"material": "amorphous Zr₅₅Ta₃₁Nb₇Ti₇ oxide", "family": "optical oxide films and glasses", "design": {"base": "Zr", "second": "Ti", "second_percent": 7, "third": "Nb", "third_percent": 7, "fourth": "Ta", "fourth_percent": 31}, "nominal_atomic_percent": {"Nb": 2.19, "O": 68.65, "Ta": 9.72, "Ti": 2.19, "Zr": 17.24}, "method": "One cell of this glass, which learned potentials quenched from the melt and DFT then relaxed. One cell's values scatter about the glass's. Springs kept the hot anions from pairing. So fast a quench leaves more disorder than a real glass has, and the composition may really crystallise or unmix. VASP then calculated the cells in r²SCAN+rVV10 at one k-point, without spin. A learned potential proposes how the ions follow a strain or a field, and directions in which it slides are pinned. That can leave one cell's modulus a fifth too high. The moduli are Voigt's averages, an upper bound. Neighbours are counted within 1.32 times the cation's usual distance to its three nearest anions, and their means are over the cations. The mean bond length averages each kind of bond's median. The formation energy is from the elements' crystals and molecules, with no correction. The electrons' responses are plain r²SCAN's. The spectrum is of independent electrons on a finer mesh, with the empty bands raised by HSE06's shift. Tauc's line is fitted where α is 30,000 to 200,000 per cm, and no gap is given where it ends well below the cells' lowest transitions. The index is at 633 nm, from ε∞ in a finite field, with that spectrum's dispersion.", "check_against_measurements": {"summary": "Against measurements on dense films and bulk glasses of oxides and oxynitrides, this method's mean error, and its root-mean-square error in a change, were: density 1% low and 5% (45 cases); Young's modulus 18% low and 21% (29 cases); index 1% high and 3% (34 cases); dielectric constant κ 3% low and 37% (76 cases); Tauc gap 13% low and 23% (31 cases, and 1 with no value). Over amorphous materials of all sorts, they were 1% high and 2% for 50 bond lengths, and 1% high and 13% for 53 coordination numbers. No formation energy or thermal conductivity was compared.", "properties": {"density": {"bar": "met", "least_change_taken_as_resolved": "12%"}, "Young's modulus": {"bar": "missed, with an error in a change of 21% (23% among films), against a bar of 11% and 64% for predicting no change", "least_change_taken_as_resolved": "26%"}, "refractive index": {"bar": "missed, with an error in a change of 4.1% among films, against a bar of 3.5% and 19% for predicting no change", "least_change_taken_as_resolved": "7%"}, "dielectric constant κ": {"bar": "missed, with an error in a change of 37% (45% among films), against a bar of 15% and 90% for predicting no change", "least_change_taken_as_resolved": "57%"}, "Tauc gap": {"bar": "missed, with an error in a change of 23%, against a bar of 9% and 39% for predicting no change", "least_change_taken_as_resolved": "26%"}, "mean bond length": {"bar": "missed, with an error in a change of 2.7% among films, against a bar of 2% and 22% for predicting no change", "least_change_taken_as_resolved": "4%"}, "mean coordination number": {"bar": "missed, with an error in a change of 13% (15% among films), against a bar of 10% and 69% for predicting no change", "least_change_taken_as_resolved": "17%"}}}, "known_limit": "In the comparison with measurements, five of nine films with much La or Zr had a calculated κ of 1.6 to 1.8 times the measured one, though two of LaLuO₃ had a third too little. So a rise in κ that comes from adding either may not be real.", "atoms_in_the_cell": {"Nb": 2, "O": 70, "Ta": 10, "Ti": 2, "Zr": 18}, "density_g_per_cm3": 6.424, "youngs_modulus_gpa": 101.447, "mean_coordination": 6.344, "mean_bond_length_angstrom": 2.078, "formation_energy_ev_per_atom": -3.368, "bulk_modulus_gpa": 125.722, "shear_modulus_gpa": 37.146, "failures": [], "structure_from_the_learned_potential": {"cubic_cell_side_angstrom": 10.805, "positions_angstrom": {"Nb": [[10.492, 5.932, 3.862], [9.967, 9.802, 2.501]], "O": [[9.735, 3.676, 0.129], [1.154, 2.985, 6.627], [3.591, 1.736, 5.884], [10.093, 3.732, 7.995], [2.214, 10.277, 9.829], [6.079, 0.491, 1.331], [6.549, 7.514, 2.482], [10.258, 10.772, 0.724], [2.115, 4.908, 2.176], [1.056, 10.133, 2.786], [9.309, 8.779, 9.031], [8.288, 1.17, 10.654], [9.419, 1.772, 5.818], [4.246, 4.71, 10.379], [1.442, 4.448, 10.337], [7.97, 9.884, 1.945], [1.392, 7.125, 3.579], [0.682, 8.461, 8.044], [5.264, 6.91, 7.87], [4.047, 7.731, 3.711], [8.624, 5.979, 3.583], [10.64, 6.145, 8.385], [5.498, 1.669, 9.845], [5.815, 5.985, 5.399], [6.196, 1.315, 6.838], [9.799, 8.183, 3.334], [3.38, 2.692, 3.285], [3.388, 10.773, 3.913], [5.806, 9.769, 3.444], [4.788, 9.84, 10.155], [7.083, 9.884, 8.214], [9.103, 6.309, 10.376], [5.332, 9.141, 6.042], [10.453, 6.016, 1.76], [7.873, 2.123, 2.352], [2.455, 5.137, 7.75], [7.021, 8.468, 0.056], [5.67, 3.393, 1.557], [4.53, 7.441, 0.453], [0.926, 0.387, 7.27], [7.429, 4.105, 7.32], [9.306, 0.496, 3.511], [8.317, 6.324, 7.6], [3.144, 6.673, 5.856], [10.611, 6.76, 5.726], [1.438, 4.79, 4.832], [8.736, 1.307, 8.114], [0.774, 2.312, 1.378], [5.729, 1.526, 3.857], [3.236, 8.254, 8.69], [9.332, 9.808, 6.441], [7.276, 10.801, 5.028], [3.971, 4.275, 5.133], [1.165, 1.822, 4.105], [4.742, 5.318, 2.869], [3.345, 1.293, 0.746], [7.857, 7.619, 5.509], [7.234, 5.479, 0.921], [7.306, 3.713, 4.498], [10.394, 3.959, 3.042], [3.895, 10.517, 7.698], [1.585, 7.552, 0.144], [0.216, 1.658, 9.342], [2.19, 9.227, 5.815], [9.67, 8.46, 0.773], [2.968, 2.23, 9.023], [4.647, 4.032, 7.856], [7.253, 3.481, 9.857], [3.392, 9.435, 1.588], [9.708, 4.508, 5.362]], "Ta": [[4.389, 5.702, 6.759], [10.537, 1.847, 7.398], [10.174, 1.798, 0.111], [2.947, 4.059, 9.264], [7.914, 0.154, 6.849], [3.053, 8.637, 10.644], [2.057, 9.685, 7.609], [6.67, 2.127, 0.553], [0.601, 4.367, 1.311], [2.386, 2.857, 5.045]], "Ti": [[7.271, 0.4, 3.133], [3.685, 0.733, 9.934]], "Zr": [[9.527, 7.93, 7.032], [10.676, 7.512, 9.9], [0.508, 5.035, 6.829], [5.4, 3.478, 3.65], [2.361, 1.076, 2.506], [2.449, 8.942, 3.835], [5.333, 5.624, 1.014], [5.605, 9.154, 1.443], [4.949, 0.295, 5.3], [8.718, 4.813, 9.061], [5.183, 8.963, 8.155], [9.111, 2.749, 4.053], [3.037, 5.876, 3.876], [8.419, 6.922, 1.572], [6.188, 2.814, 8.173], [7.835, 5.469, 5.75], [8.392, 9.792, 10.469], [6.135, 7.979, 4.508]]}}, "structure_relaxed_by_dft": {"cubic_cell_side_angstrom": 10.785, "positions_angstrom": {"Nb": [[10.476, 5.958, 3.848], [9.954, 9.759, 2.483]], "O": [[9.703, 3.675, 0.119], [1.153, 2.986, 6.624], [3.568, 1.713, 5.873], [10.081, 3.745, 7.994], [2.21, 10.252, 9.823], [6.077, 0.475, 1.329], [6.531, 7.48, 2.477], [10.237, 10.741, 0.716], [2.113, 4.922, 2.158], [1.047, 10.131, 2.771], [9.275, 8.746, 9.012], [8.262, 1.159, 10.614], [9.377, 1.741, 5.827], [4.23, 4.65, 10.389], [1.426, 4.451, 10.296], [7.95, 9.833, 1.96], [1.402, 7.128, 3.561], [0.684, 8.472, 8.057], [5.265, 6.899, 7.871], [4.05, 7.719, 3.71], [8.608, 5.983, 3.577], [10.621, 6.17, 8.341], [5.486, 1.65, 9.822], [5.807, 5.963, 5.396], [6.178, 1.299, 6.794], [9.84, 8.149, 3.349], [3.365, 2.699, 3.282], [3.374, 10.783, 3.88], [5.781, 9.751, 3.446], [4.786, 9.812, 10.169], [7.084, 9.905, 8.221], [9.108, 6.303, 10.353], [5.347, 9.139, 6.051], [10.436, 6.029, 1.74], [7.903, 2.118, 2.297], [2.455, 5.135, 7.734], [7.013, 8.423, 0.057], [5.67, 3.385, 1.581], [4.518, 7.413, 0.444], [0.927, 0.393, 7.266], [7.417, 4.061, 7.295], [9.292, 0.496, 3.486], [8.274, 6.294, 7.604], [3.134, 6.669, 5.851], [10.571, 6.753, 5.705], [1.432, 4.787, 4.814], [8.702, 1.34, 8.116], [0.774, 2.323, 1.368], [5.736, 1.518, 3.833], [3.242, 8.235, 8.676], [9.315, 9.789, 6.444], [7.284, 10.764, 4.991], [3.961, 4.261, 5.144], [1.123, 1.847, 4.088], [4.747, 5.31, 2.889], [3.34, 1.305, 0.737], [7.843, 7.594, 5.518], [7.209, 5.469, 0.852], [7.317, 3.699, 4.465], [10.378, 3.978, 3.022], [3.904, 10.514, 7.743], [1.579, 7.533, 0.173], [0.204, 1.663, 9.336], [2.236, 9.233, 5.802], [9.648, 8.449, 0.779], [2.933, 2.201, 8.986], [4.637, 4.022, 7.862], [7.222, 3.46, 9.845], [3.385, 9.407, 1.603], [9.695, 4.486, 5.355]], "Ta": [[4.374, 5.69, 6.758], [10.519, 1.863, 7.413], [10.128, 1.792, 0.128], [2.942, 4.031, 9.237], [7.918, 0.186, 6.817], [3.045, 8.61, 10.629], [2.066, 9.676, 7.602], [6.66, 2.131, 0.558], [0.593, 4.38, 1.29], [2.372, 2.855, 5.042]], "Ti": [[7.269, 0.388, 3.125], [3.685, 0.73, 9.905]], "Zr": [[9.479, 7.903, 7.03], [10.67, 7.506, 9.879], [0.51, 5.04, 6.811], [5.393, 3.479, 3.664], [2.337, 1.103, 2.484], [2.454, 8.942, 3.807], [5.306, 5.603, 1.015], [5.586, 9.137, 1.442], [4.94, 0.287, 5.27], [8.685, 4.803, 9.073], [5.203, 8.952, 8.164], [9.134, 2.726, 4.034], [3.03, 5.867, 3.868], [8.385, 6.9, 1.543], [6.173, 2.784, 8.152], [7.818, 5.428, 5.743], [8.36, 9.776, 10.434], [6.126, 7.959, 4.506]]}}, "run_times": ["melt and quench on the learned potential PET-MAD-S 1.6, 6 runs (99 to 102 atoms): 3,774 to 10,628 s each on 4 vCPUs (AMD EPYC, Intel Xeon).", "r²SCAN+rVV10 relaxation in VASP, 6 runs (99 to 102 atoms): 328 to 1,064 s each on 16 vCPUs (AMD EPYC, Intel Xeon).", "r²SCAN response to a field in VASP, 4 runs (99 to 102 atoms): 1,152 to 1,745 s each on 16 vCPUs (AMD EPYC, Intel Xeon).", "r²SCAN response to a field in VASP (again, by damped steps, as the Born charges had missed their sum rule) (99 atoms): 4,601 s on 16 vCPUs (AMD EPYC).", "r²SCAN+rVV10 force constants in VASP, 4 runs (99 to 102 atoms): 563 to 818 s each on 16 vCPUs (AMD EPYC, Intel Xeon).", "r²SCAN+rVV10 elastic constants in VASP, 6 runs (99 to 102 atoms): 848 to 1,385 s each on 16 vCPUs (AMD EPYC, Intel Xeon).", "HSE06 levels in VASP, 4 runs (99 to 102 atoms): 171 to 322 s each on 16 vCPUs (Intel Xeon).", "r²SCAN optical spectrum in VASP, 4 runs (99 to 102 atoms): 732 to 1,123 s each on 16 vCPUs (AMD EPYC, Intel Xeon)."]}